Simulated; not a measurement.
{"formula": "Zn5Te4S", "space_group": "Imm2", "property": "large polarons", "method": {"name": "r²SCAN+rVV10, by Fröhlich's model and Feynman's solution of it, from the band masses, the Born charges and the vibrations at Γ, with the response to a field in r²SCAN", "program": "dft", "known_error": "In our tests on six simple semiconductors and halides, the electrons' coupling lay within 20% of the value that follows from measurements in five (listed by Devreese, arXiv:cond-mat/0004497) and was half of it in CuCl (whose measured phonon we took from memory), and holes, edges of d or f bands and compounds of Pb, Bi or Po weren't tested."}, "notes": ["Spin–orbit coupling is left out. Where an edge is made of the levels of Te, other than s levels, it can change that carrier's mass severalfold, and the other values change with the mass.", "Masses are in electron masses, at the polar phonons' energy from each band edge, and α is the Fröhlich coupling. The model leaves out short-range forces, which can trap a carrier whatever its α.", "Here k is in the reciprocal vectors of the cell that is given.", "The remaining notes are on the crystal's structure and ground state.", "The gap in r²SCAN+rVV10 is typically 20 to 30% too narrow, by our tests.", "With spin–orbit coupling a gap in r²SCAN+rVV10 is usually too narrow, so it needn't be nearer the real one than the gap without."], "caution": "Some of these results are doubtful; see the notes after them.", "values": {"electron_frohlich_coupling": 0.302, "electron_polaron_binding_meV": 8.7, "electron_polaron_mass_m_e": 0.15, "hole_frohlich_coupling": 0.592, "hole_polaron_binding_meV": 17, "hole_polaron_mass_m_e": 0.45, "mean_longitudinal_polar_phonon_meV": 29}, "structure": {"cell": {"a": 4.204, "b": 21.059, "c": 5.909}, "sites": [["Zn", "2a", 0, 0, 0], ["Zn", "4d", 0, 0.2007, 0.0522], ["Zn", "4d", 0, 0.4113, 0.0535], ["Te", "4d", 0, 0.0953, 0.2894], ["Te", "4d", 0, 0.3048, 0.2916], ["S", "2b", 0, 0.5, 0.2928]], "relaxed_in": "r²SCAN+rVV10", "starting_structure": "a calculated one, made by putting other elements into a structure from the Materials Project or the Crystallography Open Database and relaxing it with the learned potential PET-OMat"}, "ground_state": {"method": "r²SCAN+rVV10", "program": "dft", "energy_above_hull_meV_per_atom": 30, "magnetic_order": "none"}, "notes_on_the_results": {"notes": ["ε∞ is 7.48 and ε₀ is 10.3, and 1/ε∞ − 1/ε₀, as a mean over directions, is 0.0366. The longitudinal polar modes that screen most lie between 24 and 38 meV.", "Electrons, at Γ: the conductivity mass is 0.14, and α uses ⟨√m⟩² = 0.14. Summed over the polar modes, α is 0.30, and with a mean phonon of 29 meV the length √(ħ/2mω) is 30.5 Å. The polaron is bound by 8.7 meV, and its mass is 0.15.", "Holes, at the zone-boundary point k = (0, 1, 0): the conductivity mass is 0.38, and α uses ⟨√m⟩² = 0.55. Summed over the polar modes, α is 0.59, and with a mean phonon of 29 meV the length √(ħ/2mω) is 15.5 Å. The polaron is bound by 17.2 meV, and its mass is 0.45. With the band's anisotropy, the coupling is taken to add to the polaron's mass as α = 0.88 would in a round band. By direction and band, the masses run from about 0.16 to 4.3 or more, so one mass stands for them only roughly. At 0.30 Å⁻¹ from this edge the band is still within 0.03 eV of it, where even the heaviest fitted mass would put it 0.08 eV away. So these carriers are heavier along that way than the model takes them to be, and their values are rough.", "With so narrow a calculated gap, ε∞ and a light band's mass can be far off, and the polarons' values with them."]}, "run_times": {"this_property": ["r²SCAN+rVV10 finite-difference Γ-point phonons with their ground state (10 atoms, 96 k-points): 2.0 min on 16 vCPUs (AMD EPYC).", "r²SCAN DFPT permittivity and Born charges with their ground state (10 atoms, 96 k-points, 432-point k-mesh for the density and further k-points of its own for the field's response): 1.8 min on 16 vCPUs (AMD EPYC).", "r²SCAN+rVV10 single point with band energies, 2 runs (10 atoms, 40 k-points, bands at 56 k-points): 12 s each on 16 vCPUs (AMD EPYC).", "Together these used 67 vCPU-minutes."]}}